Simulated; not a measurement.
{"formula": "ZrCuGa", "space_group": "P6_3/mmc", "property": "phonon spectrum", "method": {"name": "harmonic phonons by finite displacements in r²SCAN", "program": "Our DFT code for the forces and phonopy 4.13 for the interpolation, with our own scripts for the force constants and sums", "known_error": "In our tests of r²SCAN, 11 of 136 crystals with a measured structure had an imaginary mode, and in 7 crystals whose lowest mode was at 20i to 73i cm⁻¹, VASP's lay within 9 cm⁻¹ of it."}, "notes": ["The force constants are from frozen waves at 8 distinct wavevectors, on a superlattice that is at least 12 Å across.", "The electrons are smeared by 0.15 eV, which weakens any anomaly that comes from the Fermi surface.", "The zone's boundary is listed only where a wave doubles the cell.", "In a metal an imaginary mode can depend on the functional: in our test on a compound without moments, one of about 70i cm⁻¹ in r²SCAN was a real 75 in PBEsol.", "The k-points can move a metal's low modes far: in our tests a denser mesh raised one by half in one metal, and made a large imaginary one real in another.", "The dispersion's lines are in the reciprocal axes of the conventional cell, and run from Γ up to the wave that doubles the primitive cell. A point with * is interpolated, which is least sure for the lowest branches, and can make a real mode imaginary.", "A negative frequency is an imaginary one.", "The remaining notes are on the crystal's structure and ground state.", "A real form can lie above another if it is made at high pressure or temperature. DFT can also misrank two forms, as r²SCAN puts rutile above anatase, and hcp Co above bcc."], "caution": "Some of these results are doubtful; see the notes after them.", "values": {"has_imaginary_modes": true, "most_imaginary_frequency_cm-1": -124, "most_imaginary_at": "Γ", "highest_frequency_cm-1": 270, "optical_frequencies_at_gamma_cm-1": [-124, 80, 127, 127, 127, 159, 159, 160, 196, 196, 221, 249, 249, 252, 252], "frequencies_at_zone_boundary_cm-1": {"M": [-61, -59, 108, 108, 110, 111, 128, 131, 135, 145, 169, 172, 182, 196, 225, 244, 253, 267], "L": [57, 57, 91, 91, 121, 121, 141, 141, 142, 142, 163, 163, 190, 190, 238, 238, 261, 261], "A": [64, 64, 82, 82, 82, 82, 103, 103, 184, 184, 184, 184, 186, 186, 252, 252, 252, 252]}, "dispersion_cm-1": {"(ζ, 0, 0)": {"ζ = 0": [-124, 0, 0, 0, 80, 127, 127, 127, 159, 159, 160, 196, 196, 221, 249, 249, 252, 252], "ζ = 1/8*": [-116, 37, 38, 64, 69, 121, 127, 134, 157, 158, 159, 184, 188, 215, 247, 249, 253, 256], "ζ = 1/4": [-97, 30, 71, 72, 114, 116, 126, 148, 151, 151, 162, 163, 171, 201, 243, 249, 251, 262], "ζ = 3/8*": [-76, -44, 96, 99, 111, 119, 124, 140, 141, 155, 164, 168, 174, 189, 235, 244, 252, 266], "ζ = 1/2": [-61, -59, 108, 108, 110, 111, 128, 131, 135, 145, 169, 172, 182, 196, 225, 244, 253, 267]}, "(ζ, ζ, 0)": {"ζ = 0": [-124, 0, 0, 0, 80, 127, 127, 127, 159, 159, 160, 196, 196, 221, 249, 249, 252, 252], "ζ = 1/6*": [-89, -16, 79, 80, 112, 121, 138, 148, 148, 156, 158, 160, 168, 198, 236, 250, 257, 260], "ζ = 1/4": [-64, -44, 103, 106, 111, 119, 135, 136, 139, 162, 166, 172, 188, 193, 223, 239, 260, 265], "ζ = 1/3*": [-48, -48, 111, 111, 115, 115, 132, 134, 135, 169, 169, 176, 202, 202, 222, 222, 259, 270], "ζ = 1/2": [-61, -59, 108, 108, 110, 111, 128, 131, 135, 145, 169, 172, 182, 196, 225, 244, 253, 267]}, "(0, 0, ζ)": {"ζ = 0": [-124, 0, 0, 0, 80, 127, 127, 127, 159, 159, 160, 196, 196, 221, 249, 249, 252, 252], "ζ = 1/8*": [-115, 22, 22, 31, 81, 122, 122, 126, 161, 162, 162, 196, 196, 218, 250, 250, 252, 252], "ζ = 1/4*": [-88, 44, 44, 59, 83, 112, 112, 124, 167, 169, 169, 193, 193, 211, 250, 250, 252, 252], "ζ = 3/8*": [-33, 64, 64, 81, 83, 98, 98, 117, 175, 177, 177, 189, 189, 199, 251, 251, 252, 252], "ζ = 1/2": [64, 64, 82, 82, 82, 82, 103, 103, 184, 184, 184, 184, 186, 186, 252, 252, 252, 252]}}, "density_of_states": {"bin_width_cm-1": 20, "percent_of_modes": [1, 1, 4, 3, 6, 10, 11, 14, 12, 8, 1, 6, 11, 6], "percent_imaginary": 5.1}, "mean_frequency_cm-1": null, "zero_point_energy_meV_per_atom": null, "vibrational_entropy_J_per_K_mol_atoms": null, "isochoric_heat_capacity_J_per_K_mol_atoms": null}, "structure": {"cell": {"a": 4.2, "c": 6.464}, "sites": [["Zr", "2a", 0, 0, 0], ["Cu", "2c", "1/3", "2/3", 0.25], ["Ga", "2d", "1/3", "2/3", 0.75]], "relaxed_in": "r²SCAN", "starting_structure": "a calculated one from the Materials Project"}, "ground_state": {"method": "r²SCAN", "program": "our DFT code", "energy_above_hull_meV_per_atom": 25, "magnetic_order": "none"}, "notes_on_the_results": {"notes": ["The imaginary modes weren't calculated again with more k-points, although too few can make one where the bands are steep.", "There are imaginary modes at 4 of the 8 wavevectors that were calculated. The lowest calculated mode is 124i cm⁻¹ at Γ. It has 63% of its kinetic energy on Cu and 35% on Ga, and moves the atoms mostly along c. Cu moves furthest. So the crystal, as calculated, would distort at 0 K, unless zero-point motion prevents it. Heat can make such a structure stable, which harmonic phonons can't show.", "The sums over the modes don't count as values, since they need every mode to be real. With every imaginary mode, which is 5.1% of all, taken as a real one of the same size, the sums over the zone give a mean frequency of 154 cm⁻¹, a zero-point energy of 28.7 meV per atom, and at 298 K an entropy of 36.1 and a heat capacity of 23.6 J/(K·mol of atoms).", "The remaining notes are on the crystal's structure and ground state.", "The crystal lies 25 meV per atom above another structure of this formula, one built by analogy with a form of ZrAuGa, in space group P-6m2."]}, "run_times": {"this_property": ["Our DFT code, r²SCAN single point (6 atoms, 1,152 k-points): 14 s on 4 vCPUs (AMD EPYC).", "Our DFT code, r²SCAN single point, 27 runs: from 18 s (6 atoms, 1,152 k-points) to 2.0 min (24 atoms, 288 k-points) on 16 vCPUs (AMD EPYC), summing to 28 min.", "phonopy, phonon spectrum and thermal properties from given force constants (6 atoms): 2 s on 4 vCPUs (AMD EPYC).", "phonopy, phonon density of states from given force constants (6 atoms): 2 s on 4 vCPUs (AMD EPYC).", "phonopy, phonon dispersion from given force constants (6 atoms): 2 s on 4 vCPUs (AMD EPYC).", "Together these used 7.4 vCPU-hours."]}}